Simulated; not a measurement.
{"material": "amorphous As₂₅Se₂₉Te₂₇S₁₉", "family": "selector and phase-change alloys", "design": {"base": "As", "second": "Se", "second_percent": 29, "third": "Te", "third_percent": 27, "fourth": "S", "fourth_percent": 19}, "nominal_atomic_percent": {"As": 25.0, "S": 19.0, "Se": 29.0, "Te": 27.0}, "method": "One cell of this glass, which learned potentials quenched from the melt and DFT then relaxed. One cell's values scatter about the glass's. The melts were cooled under a load, which was chosen to bring six trial glasses near their measured densities. So fast a quench leaves more disorder than a real glass has, and the composition may really crystallise or unmix. VASP then calculated the cells in r²SCAN+rVV10 at one k-point, without spin. A cell counts as relaxed if no force is over 0.15 eV/Å. A learned potential proposes how the ions follow a strain or a field, and directions in which it slides are pinned. That can leave one cell's modulus a fifth too high. The moduli are Voigt's averages, an upper bound. Neighbours are counted within 0.4 Å of the sum of their covalent radii but not across four-membered rings, and their means are over the atoms. The mean bond length averages each kind of bond's median. The formation energy is from the elements' crystals and molecules, whose runs had their own cutoff and k-meshes, with no correction. The electrons' responses are plain r²SCAN's. The spectrum is of independent electrons on a finer mesh, with the empty bands raised by HSE06's shift. Tauc's line is fitted where α is 100,000 to 400,000 per cm. The index is at 1550 nm, from that spectrum alone. The index leaves out the defects' absorption, below the Tauc gap or under 0.25 eV in r²SCAN. A nearly gapless cell's index can be a fifth from the others'.", "check_against_measurements": {"summary": "Against measurements on chalcogenide films and glasses, this method's mean error, and its root-mean-square error in a change, were: density 3% low and 4% (32 cases, and 1 with no value); Young's modulus 14% low and 20% (32 cases); index 7% high and 11% (18 cases); dielectric constant κ 4% high and 24% (8 cases, and 2 with no value); Tauc gap 22% low and 29% (27 cases). Over amorphous materials of all sorts, they were 1% high and 2% for 50 bond lengths, and 1% high and 13% for 53 coordination numbers. Between like materials the Tauc gap did no better than predicting no change. There were too few cases to judge dielectric constant κ. No formation energy or thermal conductivity was compared.", "properties": {"density": {"bar": "met", "least_change_taken_as_resolved": "10%"}, "Young's modulus": {"bar": "missed, with an error in a change of 20%, against a bar of 13% and 44% for predicting no change", "least_change_taken_as_resolved": "22%"}, "refractive index": {"bar": "missed, with an error in a change of 11%, against a bar of 3.5% and 22% for predicting no change", "least_change_taken_as_resolved": "13%"}, "mean bond length": {"bar": "missed, with an error in a change of 2.7% among films, against a bar of 2% and 22% for predicting no change", "least_change_taken_as_resolved": "4%"}, "mean coordination number": {"bar": "missed, with an error in a change of 13% (15% among films), against a bar of 10% and 69% for predicting no change", "least_change_taken_as_resolved": "17%"}}, "failed": {"Tauc gap, between like materials": "an error in a change of 29%, against a bar of 9% and 24% for predicting no change"}}, "atoms_in_the_cell": {"As": 26, "S": 20, "Se": 30, "Te": 28}, "density_g_per_cm3": 4.515, "youngs_modulus_gpa": 18.659, "mean_coordination": 2.365, "mean_bond_length_angstrom": 2.488, "formation_energy_ev_per_atom": 0.028, "bulk_modulus_gpa": 14.239, "shear_modulus_gpa": 7.279, "failures": [], "structure_from_the_learned_potential": {"cubic_cell_side_angstrom": 14.577, "positions_angstrom": {"As": [[1.525, 5.626, 9.626], [8.128, 1.282, 8.425], [12.85, 7.33, 1.237], [5.534, 10.644, 4.227], [8.432, 11.669, 3.706], [1.855, 2.028, 1.58], [0.432, 9.949, 1.928], [9.391, 1.686, 0.977], [7.937, 2.258, 5.228], [8.983, 6.346, 8.462], [2.224, 12.223, 9.167], [12.492, 7.738, 6.34], [5.018, 1.969, 12.711], [3.027, 1.358, 10.049], [13.563, 9.666, 12.915], [3.18, 8.328, 5.326], [12.339, 4.563, 6.552], [5.22, 3.316, 1.858], [3.707, 7.363, 12.028], [11.38, 12.922, 10.099], [5.674, 13.142, 12.236], [4.299, 6.503, 2.525], [0.63, 8.987, 8.869], [0.296, 2.535, 8.298], [12.111, 0.033, 3.104], [11.124, 14.344, 13.291]], "S": [[3.477, 4.667, 1.421], [7.939, 0.071, 4.656], [13.833, 7.562, 13.762], [11.939, 9.18, 11.398], [7.84, 9.033, 10.471], [2.549, 2.686, 8.273], [4.886, 3.066, 4.198], [12.08, 6.291, 8.028], [0.565, 7.446, 10.566], [7.212, 11.365, 5.591], [7.169, 11.658, 12.994], [0.016, 7.835, 2.635], [10.823, 1.934, 13.823], [13.457, 0.628, 1.368], [6.699, 0.437, 13.002], [5.418, 8.49, 4.904], [13.936, 11.337, 3.407], [3.933, 1.414, 1.073], [7.01, 10.381, 2.498], [12.757, 6.013, 4.845]], "Se": [[0.343, 7.811, 6.811], [9.776, 1.759, 6.733], [0.185, 4.169, 6.575], [3.832, 14.014, 8.757], [9.025, 8.576, 7.573], [2.615, 10.06, 2.847], [10.057, 11.157, 14.304], [10.751, 2.045, 2.951], [14.471, 3.939, 10.287], [6.348, 5.538, 3.176], [14.383, 12.727, 6.844], [5.212, 2.307, 10.267], [6.35, 2.183, 7.081], [0.315, 0.227, 5.792], [1.077, 2.237, 13.739], [12.914, 1.211, 5.103], [3.555, 7.519, 7.72], [2.952, 6.059, 4.563], [8.78, 5.268, 6.381], [9.771, 13.367, 0.52], [6.409, 3.751, 13.347], [12.306, 10.587, 0.285], [10.245, 10.084, 4.136], [2.987, 5.105, 11.501], [0.895, 14.358, 1.776], [9.699, 14.275, 11.285], [8.593, 3.917, 0.975], [2.525, 8.154, 14.031], [12.79, 14.573, 9.138], [3.078, 11.018, 11.083]], "Te": [[4.964, 5.435, 7.076], [2.987, 1.695, 4.596], [6.342, 12.778, 9.638], [2.395, 12.764, 12.836], [9.224, 7.656, 5.174], [5.637, 8.942, 9.047], [4.008, 13.691, 4.086], [4.793, 9.325, 14.266], [8.506, 11.284, 10.881], [11.178, 3.305, 9.913], [3.533, 10.961, 7.324], [9.994, 7.914, 13.894], [9.891, 12.464, 7.933], [13.842, 0.783, 11.397], [6.334, 14.495, 2.861], [11.774, 11.552, 5.782], [8.985, 5.995, 12.183], [8.485, 7.295, 1.586], [14.233, 12.955, 12.706], [10.053, 5.28, 2.674], [11.663, 5.345, 11.694], [13.157, 4.708, 1.148], [6.346, 6.175, 9.42], [1.286, 11.342, 5.078], [0.544, 4.697, 13.709], [12.708, 9.976, 9.207], [5.77, 6.674, 13.573], [8.424, 3.254, 10.281]]}}, "structure_relaxed_by_dft": {"cubic_cell_side_angstrom": 14.64, "positions_angstrom": {"As": [[1.7, 5.759, 9.69], [7.368, 1.429, 9.264], [12.846, 7.627, 0.979], [5.813, 10.663, 4.108], [8.769, 11.729, 3.782], [1.967, 2.102, 1.632], [0.523, 10.148, 1.71], [9.282, 1.453, 0.774], [7.958, 2.142, 5.935], [9.052, 6.287, 8.395], [2.282, 12.319, 9.186], [12.728, 7.799, 6.218], [5.008, 1.466, 12.729], [2.602, 1.301, 10.267], [13.769, 9.845, 12.796], [3.37, 8.507, 5.239], [12.395, 4.64, 6.476], [5.363, 3.166, 2.116], [3.481, 7.994, 11.949], [11.491, 12.831, 10.008], [5.682, 12.595, 11.97], [4.536, 6.491, 2.537], [0.743, 9.068, 8.749], [14.611, 2.727, 8.571], [12.084, 14.593, 2.998], [10.993, 14.203, 13.194]], "S": [[3.817, 4.654, 1.39], [7.859, 14.58, 5.43], [13.828, 7.715, 13.566], [12.198, 9.248, 11.239], [8.168, 8.75, 10.366], [2.147, 2.207, 8.255], [4.829, 2.969, 4.407], [12.153, 6.403, 7.909], [0.506, 7.539, 10.424], [7.456, 11.263, 5.569], [7.239, 11.286, 12.979], [14.64, 8.037, 2.379], [10.84, 1.735, 13.79], [13.585, 0.994, 1.66], [6.685, 14.577, 12.462], [5.61, 8.525, 4.773], [14.137, 11.523, 3.309], [4.061, 1.4, 1.226], [7.394, 10.505, 2.448], [12.911, 6.043, 4.744]], "Se": [[0.495, 7.851, 6.693], [9.358, 1.481, 7.82], [0.138, 4.198, 6.703], [3.884, 14.081, 9.404], [9.129, 8.516, 7.449], [2.715, 10.326, 2.567], [10.258, 10.984, 14.381], [10.584, 1.829, 2.789], [0.185, 4.121, 10.595], [6.482, 5.483, 3.459], [14.619, 12.999, 6.664], [4.669, 2.498, 10.527], [6.073, 2.413, 7.492], [14.475, 0.619, 5.87], [1.206, 2.521, 13.887], [12.265, 0.927, 5.28], [3.679, 7.768, 7.62], [2.962, 6.277, 4.4], [8.805, 5.211, 6.302], [9.679, 13.326, 0.382], [6.539, 3.184, 13.274], [12.584, 10.793, 0.166], [10.523, 10.037, 4.235], [3.287, 5.643, 11.568], [0.903, 14.543, 1.72], [9.67, 14.098, 11.082], [8.593, 3.796, 0.795], [2.556, 8.461, 14.23], [12.833, 14.608, 9.127], [2.499, 11.054, 11.266]], "Te": [[4.868, 5.487, 7.279], [2.956, 1.545, 4.638], [6.7, 12.108, 9.462], [2.15, 12.891, 13.0], [9.281, 7.539, 5.077], [5.783, 9.273, 9.07], [4.173, 13.665, 4.14], [4.788, 9.654, 0.125], [8.8, 10.876, 11.066], [10.968, 3.56, 9.638], [4.024, 11.14, 7.594], [9.791, 8.014, 14.05], [10.086, 12.435, 7.763], [13.505, 0.961, 11.398], [6.642, 14.527, 3.345], [11.966, 11.604, 5.79], [9.095, 5.813, 12.429], [8.148, 6.979, 1.559], [14.071, 13.333, 12.876], [10.054, 5.202, 2.459], [11.691, 5.319, 11.638], [13.011, 4.971, 0.65], [6.46, 6.12, 9.412], [1.402, 11.741, 4.827], [0.926, 5.006, 14.12], [12.87, 10.043, 9.051], [5.889, 7.803, 12.941], [8.504, 3.047, 11.199]]}}, "run_times": ["melt and quench on a learned NEP in LAMMPS, and an anneal on PET-MAD-S 1.6, 6 runs (96 to 104 atoms): 1,014 to 1,137 s each on 4 vCPUs (AMD EPYC).", "r²SCAN+rVV10 relaxation in VASP, 6 runs (96 to 104 atoms): 887 to 3,538 s each on 16 vCPUs (AMD EPYC, Intel Xeon).", "r²SCAN response to a field in VASP, with no result, 3 runs: 60 to 238 s each on 16 vCPUs (AMD EPYC, Intel Xeon).", "r²SCAN+rVV10 elastic constants in VASP, 6 runs (96 to 104 atoms): 1,110 to 2,147 s each on 16 vCPUs (AMD EPYC, Intel Xeon).", "HSE06 levels in VASP, 4 runs (96 to 104 atoms): 180 to 268 s each on 16 vCPUs (AMD EPYC).", "r²SCAN optical spectrum in VASP, 4 runs (96 to 104 atoms): 564 to 971 s each on 16 vCPUs (AMD EPYC).", "r²SCAN response to a field in VASP (104 atoms): 1,987 s on 16 vCPUs (AMD EPYC).", "r²SCAN+rVV10 force constants in VASP (104 atoms): 831 s on 16 vCPUs (Intel Xeon)."]}